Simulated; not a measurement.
{"formula": "Zr3Pd7Si4", "space_group": "C2/m", "property": "Bader charges", "method": {"name": "r²SCAN, with Bader's analysis of the density", "program": "our DFT code", "known_error": "In our tests on over 100 crystals, our DFT code's and VASP's mean charges of an element differed by 0.01 e in the median, and by about 0.3 e at most, in perchlorates, where our DFT code's match a calculation with all the electrons."}, "notes": ["Sites are numbered by element in the order of the structure's list, and are given only where an element's atoms differ by 0.05 e or more.", "A Bader charge is not an oxidation state: in a salt it's usually smaller, and in an alloy it also counts how the atoms share the space.", "Our own script averages the atoms' charges, and gives any maximum of the density on a bond between two like atoms of a non-metal or metalloid to those atoms.", "Electrons between the atoms, as in an electride, count as an atom's unless the density has a maximum there."], "structure": {"cell": {"a": 14.973, "b": 3.91, "c": 9.199, "beta": 125.02}, "sites": [["Zr", "2a", 0, 0, 0], ["Zr", "4i", 0.3188, 0, 0.3225], ["Pd", "2c", 0, 0, 0.5], ["Pd", "4i", 0.1698, 0, 0.4297], ["Pd", "4i", 0.3075, 0, 0.971], ["Pd", "4i", 0.4894, 0, 0.7092], ["Si", "4i", 0.1084, 0, 0.8251], ["Si", "4i", 0.3421, 0, 0.7471]], "relaxed_in": "r²SCAN", "starting_structure": "a calculated one from the Alexandria database"}, "values": {"mean_charges_e": {"Zr": 1.71, "Pd": -0.77, "Si": 0.07}, "charges_of_unlike_sites_e": {"Zr1": 1.61, "Zr2": 1.76, "Pd1": -0.77, "Pd2": -0.71, "Pd3": -0.88, "Pd4": -0.72, "Si1": 0.24, "Si2": -0.1}, "mean_basin_volumes_Å3": {"Zr": 14.0, "Pd": 17.5, "Si": 14.0}}, "ground_state": {"method": "r²SCAN", "program": "our DFT code", "energy_above_hull_meV_per_atom": 45, "magnetic_order": "none"}, "run_times": {"this_property": ["Our DFT code, r²SCAN single point with Bader charges (14 atoms, 432 k-points): 33 s on 16 vCPUs (Intel Xeon)."]}}